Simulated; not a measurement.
{"formula": "Ag2HfF6", "space_group": "P-62m", "property": "point defect", "of": {"defect": "Hf vacancy"}, "method": {"name": "r²SCAN supercell at one k-point, searched from several starting structures in PBEsol, corrected for its size, and set against HSE06's band edges", "program": "VASP 6.6.1, with our DFT code for the band edges and the permittivity, and pydefect 0.10.1 for the correction"}, "notes": ["Charges from +2 to −4 were calculated, in a supercell of 81 atoms whose images lie 10.2 Å apart. There, at one mean-value k-point, away from Γ, VASP relaxed 38 defect structures with PBEsol, and then, with r²SCAN, the best at each charge that the defect held. A relaxation stops, often at its first step in the second functional, once it is predicted to gain under 4 meV more in the first or 8 meV in the second, and that gain is counted. One that runs out of steps may have up to 50 meV left. The size correction (after Kumagai and Oba) uses a static permittivity of 7.4 to 13.4 by axis.", "The band edges are HSE06's, by our DFT code, 4.6 eV apart. Aligned by the mean electrostatic potential, HSE06's valence-band top lies 1.08 eV below r²SCAN's, and its conduction-band bottom 0.55 eV above r²SCAN's, whose gap is 2.93 eV with the supercell's settings. These values leave out spin–orbit coupling, which narrows the ground state's gap by 0.21 eV. Unless it is said below, a deep level stays put while those edges move, so its depth changes by that edge's shift.", "Each charge's spin was chosen at a k-point that splits degenerate levels, and in PBEsol unless another came close there, so a higher one may be the true one.", "The remaining notes are on the crystal's structure and ground state.", "r²SCAN puts Cu's and Ag's filled d levels too high, so such a compound's gap is typically 1 to 2 eV too narrow, and can close.", "With spin–orbit coupling a gap in r²SCAN is usually too narrow, so it needn't be nearer the real one than the gap without."], "caution": "Some of these results are doubtful; see the notes after them.", "structure": {"cell": {"a": 6.143, "c": 3.411}, "sites": [["Ag", "2c", "1/3", "2/3", 0], ["Hf", "1b", 0, 0, 0.5], ["F", "3f", 0.2279, 0, 0], ["F", "3g", 0.664, 0, 0.5]], "relaxed_in": "r²SCAN", "starting_structure": "a calculated one, made by putting other elements into a structure from the Materials Project or the Crystallography Open Database and relaxing it with the learned potential PET-OMat"}, "values": {"stable_charges": null, "transition_levels": null}, "ground_state": {"method": "r²SCAN", "program": "our DFT code", "energy_above_hull_meV_per_atom": 15, "magnetic_order": "none"}, "notes_on_the_results": {"notes": ["The defect's levels aren't settled, since at a charge of +2 the whole cell rearranged. Started from the same rearrangement, the perfect supercell gains nothing that matters in PBEsol, so the rearrangement is the defect's own, and reaches too far for this cell.", "The study goes on without counting those runs of the defect, so none of the numbers below is settled. That leaves no calculated state at a charge of +2, though one there may be stable. It may lie far lower, so any formation energy below may be far too high, and any charge beyond those that were calculated is a guess. As the Fermi level rises through the gap, the defect's charge goes from 0 to −1, then −2, then −3, then −4. (0/−1) isn't settled: at a charge of 0, a further hole may well be held like the one before it, but this method can't show by how much. (−1/−2) lies 1.88 eV above the valence-band top and 2.69 eV below the conduction-band bottom. (−2/−3) isn't settled: it comes out 1.94 eV above the valence-band top and 2.63 eV below the conduction-band bottom, but would move towards the trapped hole's level by as much as that one is too deep. The crossing (−2/−4) doesn't depend on that, and lies 2.70 eV above the valence-band top. (−3/−4) lies 3.46 eV above the valence-band top and 1.11 eV below the conduction-band bottom: its hole traps itself on a single Ag (one with 4 F neighbours). That comes from the closed shell's own orbital, counted from the band edge, which avoids the self-interaction that spreads such a carrier. This level moves with that edge, so HSE06's shift is no part of its depth. It isn't known whether the defect can turn positive.", "At a charge of −4, its 9 nearest F (at first 2.06 to 2.21 Å away) move by 0.3 to 0.7 Å outwards. At a charge of −2, with two unpaired electrons, its 9 nearest F (at first 2.06 to 2.21 Å away) move by 0.3 to 0.7 Å outwards. At a charge of −1, with one unpaired electron, its 9 nearest F (at first 2.06 to 2.21 Å away) move by 0.3 to 0.7 Å outwards. At a charge of −3 the defect has the trapped hole. 76% of its orbital is on one Ag, with 12% on one F nearby. The Ag's 4 bonds to F, of 2.33 to 2.52 Å, change by between −0.36 and +0.06 Å.", "Formation energy, not settled: 0.69 eV with the Fermi level in mid-gap (3.47 eV or less at the valence-band top and −7.27 eV at the conduction-band bottom), under the conditions of growth that favour the defect most, with a chemical potential, counted from the element at 0 K, of −13.69 eV for Hf, in equilibrium with solid AgF from our own calculations, solid Ag₇Hf₆F₃₁ (structure by analogy) and solid Ag₃F₄ (structure by analogy). Under the conditions that favour it least, it costs 1.12 eV more. Where the energy is below zero, the defect would form until it had moved the Fermi level. These energies put the crystal 7 meV per atom above its competing phases of other formulas, which is within the functional's error, so it is taken as level with them, which narrows the chemical potentials' range or fixes them.", "At a charge of −1 the defect can capture an electron from the conduction-band bottom, which frees 2.69 eV. Its luminescence isn't settled, since its levels aren't, so these numbers are only for information. The atoms then move, by 12.7 amu^½ Å in mass-weighted distance, and give 0.51 eV to phonons, so the emission peaks at 2.18 eV. Of that relaxation, 0.35 eV is the correction for the cell's size, mostly for the ions' polarisation beyond it. The motion and its forces are only those within the cell. By the forces that set off that motion, the phonons' mean energy is 33 meV, and so the Huang–Rhys factor is 15. That makes the band 0.31 eV wide at half its height in the cold, and 0.41 eV at 300 K. The two states' parabolas cross 2.4 eV up, which is the classical barrier to capture without light. Any error in HSE06's gap passes into these energies.", "At a charge of +2, +1 and 0 at least one starting structure didn't settle, or rearranged the whole cell, and is left out. At a charge of −2 or above, the vacancy's holes can bond the anions around it in many ways. So further starting structures brought those anions together, or moved one towards the empty site. The most promising new structures, if any, were also relaxed in r²SCAN, and count where it finds them clearly lower. A still lower one isn't ruled out.", "These further numbers aren't settled. A state at a charge of 0 isn't counted, since this method can't put a further, loosely held hole on the same footing as the trapped first one. A state at a charge of +2 isn't counted, since the whole cell rearranged. If they are counted, then by r²SCAN's own states, at +2, 0, −1, −2, −3 and −4, without the trapped one, (0/−1) lies 0.78 eV above the valence-band top, and the uncounted state at a charge of +2 misses being stable by 0.75 eV. A carrier in a wide orbital is counted from its band edge there, and moves with it from r²SCAN to HSE06. The energy of so spread a hole depends on the cell. At its one k-point, the perfect crystal's highest filled level lies 0.07 eV below the valence-band top.", "The remaining notes are on the crystal's structure and ground state.", "The crystal lies 15 meV per atom above another structure of this formula, one built by analogy with a form of K₂HfF₆, in space group C2/c."], "on_the_method": {"known_error": "This sort of defect wasn't checked systematically, but donors' levels deeper than 0.1 eV were 0.4 eV from measured ones on average, and anion vacancies' 0.6 eV; formation energies were 0.5 eV off for Schottky and Frenkel pairs, nearly all in halides, and a like calculation of neutral oxygen vacancies was 0.8 eV off."}}, "run_times": {"this_property": ["Our DFT code, r²SCAN single point (9 atoms, 112 k-points): 7 s on 4 vCPUs (Intel Xeon 6975P-C).", "Our DFT code, HSE06 single point with band energies (9 atoms, 54 k-points, bands at 1 k-point): 14 s on 16 vCPUs (AMD EPYC).", "Our DFT code, r²SCAN single point with band energies (9 atoms, 225 k-points, bands at 4 k-points): 7 s on 4 vCPUs (Intel Xeon 6975P-C).", "Our DFT code, r²SCAN DFPT Γ-point phonons, permittivity and Born charges with their ground state (9 atoms, 112 k-points, further k-points of its own for the field's response): 44 s on 4 vCPUs (AMD EPYC).", "pydefect, finite-size charge corrections, 39 runs: 2 to 5 s each on 4 vCPUs, summing to 1.8 min.", "Its runs, timed or not, include those on the perfect crystal, and any on an element, but not those behind its hull of competing phases."]}}